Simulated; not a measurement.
{"formula": "NaVO2(IO3)2·H2O", "space_group": "P2_1", "property": "electric field gradients and quadrupole couplings", "method": {"name": "r²SCAN+rVV10", "program": "dft", "known_error": "In our tests on 74 crystals, 83 quadrupole couplings of various elements lay typically 10% from the measured ones, and within 25% four times in five, though small ones can be far off."}, "notes": ["The gradients are for atoms at rest. Vzz is the tensor's principal value of largest size. A coupling is the size of eQVzz/h, for the isotope's tabulated quadrupole moment Q (Stone, IAEA, INDC(NDS)-0833, 2021). A site's number counts its element's sites in the structure's order.", "Spin–orbit coupling is left out, which can move the gradients at and beside I. In our tests it moved some heavy elements' by next to nothing, and Bi's in Bi₂Se₃ by over half.", "Our tests had no ²H. Where water or a CH₃, NH₃ or NH₄ group turns, a measured coupling is an average, and can be far smaller.", "The remaining notes are on the crystal's structure and ground state.", "In a chromate or an alkali metal's vanadate, the gap in r²SCAN+rVV10 can be too wide, as four were by 15 to 23% in our tests."], "caution": "Some of these results are doubtful; see the notes after them.", "structure": {"cell": {"a": 8.95, "b": 5.05, "c": 9.108, "beta": 111.42}, "sites": [["Na", "2a", 0.0377, 0, 0.3204], ["V", "2a", 0.2731, 0.5226, 0.618], ["H", "2a", 0.1178, 0.7078, 0.0834], ["H", "2a", 0.0308, 0.5224, 0.1634], ["I", "2a", 0.324, 0.9335, 0.9385], ["I", "2a", 0.3729, 0.3537, 0.3113], ["O", "2a", 0.1176, 0.6554, 0.1868], ["O", "2a", 0.1187, 0.7072, 0.5336], ["O", "2a", 0.1227, 0.7998, 0.8806], ["O", "2a", 0.2174, 0.2992, 0.7181], ["O", "2a", 0.2487, 0.1507, 0.1522], ["O", "2a", 0.2558, 0.287, 0.4388], ["O", "2a", 0.3909, 0.7629, 0.7877], ["O", "2a", 0.4242, 0.6938, 0.0888], ["O", "2a", 0.479, 0.5921, 0.5813]], "relaxed_in": "r²SCAN+rVV10", "starting_structure": "a measured one from the Crystallography Open Database"}, "values": {"sites": {"Na": {"Vzz_1e21_V_per_m2": 0.31, "asymmetry": 0.68, "isotope": "23Na", "quadrupole_coupling_size_MHz": 0.769, "highest_NQR_line_MHz": 0.413}, "V": {"Vzz_1e21_V_per_m2": 4.63, "asymmetry": 0.7, "isotope": "51V", "quadrupole_coupling_size_MHz": 5.82, "highest_NQR_line_MHz": 1.18}, "H1": {"Vzz_1e21_V_per_m2": 3.59, "asymmetry": 0.1, "isotope": "2H", "quadrupole_coupling_size_MHz": 0.248, "highest_NQR_line_MHz": 0.192}, "H2": {"Vzz_1e21_V_per_m2": 3.09, "asymmetry": 0.1, "isotope": "2H", "quadrupole_coupling_size_MHz": 0.214, "highest_NQR_line_MHz": 0.166}, "I1": {"Vzz_1e21_V_per_m2": -57.0, "asymmetry": 0.43, "Vzz_axis": "at 54° to its shortest bond (to O)", "isotope": "127I", "quadrupole_coupling_size_MHz": 948, "highest_NQR_line_MHz": 275}, "I2": {"Vzz_1e21_V_per_m2": -56.2, "asymmetry": 0.19, "Vzz_axis": "at 47° to its shortest bond (to O)", "isotope": "127I", "quadrupole_coupling_size_MHz": 935, "highest_NQR_line_MHz": 279}, "O1": {"Vzz_1e21_V_per_m2": -11.5, "asymmetry": 0.88, "isotope": "17O", "quadrupole_coupling_size_MHz": 7.15, "highest_NQR_line_MHz": 1.93}, "O2": {"Vzz_1e21_V_per_m2": 3.58, "asymmetry": 0.98, "isotope": "17O", "quadrupole_coupling_size_MHz": 2.22, "highest_NQR_line_MHz": 0.588}, "O3": {"Vzz_1e21_V_per_m2": 14.2, "asymmetry": 0.1, "isotope": "17O", "quadrupole_coupling_size_MHz": 8.76, "highest_NQR_line_MHz": 2.62}, "O4": {"Vzz_1e21_V_per_m2": -4.84, "asymmetry": 0.68, "isotope": "17O", "quadrupole_coupling_size_MHz": 3.0, "highest_NQR_line_MHz": 0.836}, "O5": {"Vzz_1e21_V_per_m2": 15.3, "asymmetry": 0.29, "isotope": "17O", "quadrupole_coupling_size_MHz": 9.49, "highest_NQR_line_MHz": 2.8}, "O6": {"Vzz_1e21_V_per_m2": 13.9, "asymmetry": 0.42, "isotope": "17O", "quadrupole_coupling_size_MHz": 8.62, "highest_NQR_line_MHz": 2.5}, "O7": {"Vzz_1e21_V_per_m2": 13.0, "asymmetry": 0.5, "isotope": "17O", "quadrupole_coupling_size_MHz": 8.04, "highest_NQR_line_MHz": 2.31}, "O8": {"Vzz_1e21_V_per_m2": 13.9, "asymmetry": 0.16, "isotope": "17O", "quadrupole_coupling_size_MHz": 8.58, "highest_NQR_line_MHz": 2.56}, "O9": {"Vzz_1e21_V_per_m2": 13.3, "asymmetry": 0.23, "isotope": "17O", "quadrupole_coupling_size_MHz": 8.26, "highest_NQR_line_MHz": 2.45}}}, "ground_state": {"method": "r²SCAN+rVV10", "program": "dft", "energy_above_hull_meV_per_atom": 0, "magnetic_order": "none"}, "notes_on_the_results": {"notes": ["By Löwdin's projections, I1's p orbital along the axis of Vzz holds 1.12 electrons, and the two across it 0.83 each on average; I2's p orbital along the axis of Vzz holds 1.12 electrons, and the two across it 0.84 each on average. These counts move charge from anions to cations, so they compare only between sites with like neighbours, and to about 0.03 electron. In our tests such counts followed large changes of a gradient, but not always those of about 10%.", "Where the asymmetry is near 1, Vzz's sign and axis say little.", "The remaining notes are on the crystal's structure and ground state.", "Its volume ends 6% smaller than in the measured structure from which it began. The calculation leaves out thermal and zero-point expansion."]}, "run_times": {"this_property": ["r²SCAN+rVV10 single point with electric field gradients (30 atoms, 96 k-points): 27 s on 16 vCPUs (AMD EPYC).", "r²SCAN+rVV10 single point (30 atoms, 96 k-points): 41 s on 16 vCPUs (AMD EPYC).", "Together these used 18 vCPU-minutes."]}}